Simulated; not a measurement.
{"property": "core-level binding energies and their shifts (XPS)", "molecule": "AlMeCl2", "molecule_name": "dichloro(methyl)aluminium", "structure_from": "One conformer of a single free molecule, which r²SCAN+rVV10 in our DFT code relaxed from the learned potential OrbMol's. Some such vapours are largely dimers, and some of these compounds may never have been made.", "series": ["Core levels of the methylaluminium chlorides, as free molecules, changing the number of Cl", "Core levels of compounds of Al, as free molecules, changing the ligands"], "definition": "A binding energy is the energy that takes one electron out of that atom's core shell, with the other electrons relaxed and the nuclei held, as in the main line of an X-ray photoelectron spectrum (XPS). It counts from the vacuum level. A shift is this line less the other, so that a positive one is a higher binding energy. Its initial-state part is the change in the depth of the shell's Kohn–Sham level without a hole, and its final-state part is the rest, which is negative where the hole is better screened. Satellites, multiplets and vibrations are left out.", "method": "Plane-wave PAW DFT in VASP 6.6.1, in r²SCAN, HSE06, RPBE and PBEsol, all on that one structure, with a cutoff of 450 eV, real-space projectors, Gaussian smearing of 0.05 eV and a cube 15 Å wide, with the Coulomb kernel cut off. The PAW files are Al_GW, C, H and Cl_GW. Each energy is the difference of two self-consistent total energies, with and without the hole (ΔSCF). The hole is spherical and has no spin, and the rest of the core is frozen. The runs have no spin. The electron leaves the molecule. With a hole the bands' fillings are held, with few or no empty bands, so VASP's warnings of too few bands and of their order are expected. The energy is minimised until a step gains under 3 meV, or for at most 40 steps (twice, if those still gain over 30), in PBEsol from the ground state's orbitals, and then in each other functional from the last one's. That aims at the state which grows out of the ground state, though where the hole pulls an empty level down, electrons can drift into it. Charges are Bader's, from critic2, and count the hole's own. They're only a rough guide to a shift, since a hole makes its atom's basin swell, and the border between two atoms of one element moves easily.", "scale": "The calculation gives only differences, so each functional is made to match one measured line of each element, which no shift depends on: Al 2p3/2 at 72.7 eV from the Fermi level in aluminium (as given by Preobrajenski et al., 2021), with HSE06 made to match r²SCAN on AlCl3 gas instead; C 1s at 290.84 eV in CH4 gas (as given by Wang and Chong, 2025); Cl 2p3/2 at 207.39 eV in HCl gas (as given by Beach, 1985). ", "known_errors": "Our lab check was on free molecules. r²SCAN missed 90 measured shifts between two gases or two atoms of one by 0.14 eV on average, or 7% of their mean size (HSE06 by 0.16 eV, RPBE by 0.21 eV and PBEsol by 0.17 eV), and by 0.8 at most, and had the right sign in 86 of the 86 of 0.2 eV or more. That met our own marks. It didn't cover all of this molecule's elements. The scale of Al is set in a metallic crystal, and carries over to other materials less well. On such scales r²SCAN's binding energies of gases were off from measurements by -0.1 to +0.1 eV for Sn, -1.2 to -0.3 eV for Ti, -1.1 to -0.3 eV for Cr, +0.3 to +0.4 eV for Fe and +0.2 to +0.9 eV for Co (at most 0.3%), and no other element was tested. A distance between such a line and another element's has that error too, and shifts between like compounds should be surer. On the molecules by which we chose the PAW files, r²SCAN's shifts differed on average from those of all-electron PySCF, whose whole core relaxes, by 0.15 eV for Al (6%; 6 molecules; 0.09 eV in the final-state part alone), 0.05 eV for C (1%; 10 molecules; 0.03 eV in the final-state part alone) and 0.09 eV for Cl (3%; 7 molecules; 0.03 eV in the final-state part alone). A line also depends on its structure: bonds 0.02 Å shorter moved one molecule's Hf 4f by 0.22 eV.", "second_code": "PySCF repeated the shifts on the same structures, also with a spherical hole that has no spin, but always in the line's own shell, and with the whole core relaxed. Its r²SCAN has all electrons, scalar relativity (X2C), and Dyall's triple-zeta basis, with its core functions on the hole's atom. That missed 84 of our check's measured shifts by 0.14 eV on average, or 7%, where VASP's r²SCAN missed them by 0.13. Its CCSD(T) correlates the valence of a Hartree–Fock state, in which our own script holds the hole as a fixed potential. It has no relativity, and def2-TZVP, which is uncontracted on the hole's atom. That missed 59 of our check's measured shifts by 0.07 eV on average, or 3%, where VASP's r²SCAN missed them by 0.10.", "lines": [{"line": "Al 2p3/2", "atom": "Al1", "which_is": "Al bonded to C and 2 Cl", "atoms_like_it_with_itself": 1, "bond_lengths_ang": {"C": [1.92], "Cl": [2.09, 2.09]}, "binding_energy_eV": {"r²SCAN": 81.54, "HSE06": 81.54, "RPBE": 81.36, "PBEsol": 81.39}, "shifts": [{"from": "free AlCl3's Al bonded to 3 Cl", "eV": {"r²SCAN": -1.1, "HSE06": -1.1, "RPBE": -1.03, "PBEsol": -1.02}, "initial-state_part_in_r²SCAN_eV": -1.15, "final-state_part_in_r²SCAN_eV": 0.05}], "that_shift_in_PySCF": {"eV": {"r²SCAN": -1.07, "CCSD(T)": -1.07}}, "in_r²SCAN": {"bader_charge_without_and_with_the_hole_e": [2.29, 2.37]}}, {"line": "C 1s", "atom": "C2", "which_is": "C bonded to 3 H and Al", "atoms_like_it_with_itself": 1, "bond_lengths_ang": {"H": [1.09, 1.09, 1.09], "Al": [1.92]}, "binding_energy_eV": {"r²SCAN": 290.37, "HSE06": 290.42, "RPBE": 290.34, "PBEsol": 290.47}, "shifts": [{"from": "free CH4's C bonded to 4 H", "eV": {"r²SCAN": -0.47, "HSE06": -0.42, "RPBE": -0.5, "PBEsol": -0.37}, "initial-state_part_in_r²SCAN_eV": 0.42, "final-state_part_in_r²SCAN_eV": -0.89}], "that_shift_in_PySCF": {"eV": {"r²SCAN": -0.47, "CCSD(T)": -0.53}}, "in_r²SCAN": {"bader_charge_without_and_with_the_hole_e": [-0.69, -1.39]}}, {"line": "Cl 2p3/2", "atom": "Cl3", "which_is": "Cl bonded to Al", "atoms_like_it_with_itself": 2, "bond_lengths_ang": {"Al": [2.09]}, "binding_energy_eV": {"r²SCAN": 205.89, "HSE06": 205.88, "RPBE": 205.81, "PBEsol": 205.9}, "shifts": [{"from": "free HCl's Cl bonded to H", "eV": {"r²SCAN": -1.5, "HSE06": -1.51, "RPBE": -1.58, "PBEsol": -1.49}, "initial-state_part_in_r²SCAN_eV": -0.5, "final-state_part_in_r²SCAN_eV": -1.0}], "that_shift_in_PySCF": {"eV": {"r²SCAN": -1.47, "CCSD(T)": -1.43}}, "in_r²SCAN": {"bader_charge_without_and_with_the_hole_e": [-0.81, 0.04]}}], "agreement_of_the_functionals": {"shifts_whose_sign_they_agree_on": 3, "shifts_whose_sign_they_disagree_on": 0, "their_mean_span": "0.10 eV, or 10% of the shifts' mean size"}, "structure": {"about": "In Å. The atoms with lines are numbered.", "atoms": ["Al1 0.00 0.00 0.00", "C2 -0.89 -1.23 1.18", "Cl3 -0.71 1.95 -0.27", "H -1.80 -1.61 0.71", "H -1.20 -0.74 2.11", "H -0.27 -2.09 1.42", "Cl 1.70 -0.53 -1.08"]}, "run_times": ["a molecule's ground state and core hole in PySCF, in r²SCAN, 3 runs (7 atoms): 55 to 65 s each on 16 vCPUs (AMD EPYC, Intel Xeon).", "a molecule's ground state and core hole in PySCF, in CCSD(T), 3 runs (7 atoms): 132 to 156 s each on 16 vCPUs (Intel Xeon)."]}